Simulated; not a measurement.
{"formula": "Ni17O4(AsO6)2(AsO4)4", "space_group": "P2/m", "property": "band gap", "method": {"name": "HSE06, without phonons or spin–orbit coupling", "program": "dft", "known_error": "In our tests on 44 magnetic insulators of 3d metals, HSE06 missed the measured gap, mostly an edge of absorption, by 0.7 eV on average, and was usually too wide."}, "notes": ["Excitations within a partly filled d shell can absorb light far below this gap.", "The remaining notes are on the crystal's structure and ground state.", "r²SCAN+U can choose the wrong magnetic order, or give one to a crystal that really has none."], "values": {"band_gap_eV": 3.78, "gap_type": null, "least_direct_gap_eV": null, "sizes_of_the_largest_moments_within_atomic_spheres_μB": {"Ni": 1.7}}, "structure": {"cell": {"a": 9.832, "b": 5.972, "c": 10.279, "beta": 110.58}, "sites": [["Ni", "1a", 0, 0, 0], ["Ni", "2m", 0.2607, 0, 0.7516], ["Ni", "2n", 0.2681, 0.5, 0.2559], ["Ni", "4o", 0.0002, 0.2566, 0.7424], ["Ni", "4o", 0.2563, 0.2562, 0.5042], ["Ni", "4o", 0.2641, 0.2486, 0.0047], ["As", "1b", 0, 0.5, 0], ["As", "1c", 0, 0, 0.5], ["As", "2m", 0.4255, 0, 0.3108], ["As", "2n", 0.4215, 0.5, 0.8081], ["O", "2m", 0.1148, 0, 0.3895], ["O", "2m", 0.1297, 0, 0.8782], ["O", "2m", 0.3704, 0, 0.1349], ["O", "2m", 0.3864, 0, 0.6277], ["O", "2n", 0.1156, 0.5, 0.8914], ["O", "2n", 0.1396, 0.5, 0.3677], ["O", "2n", 0.3714, 0.5, 0.6341], ["O", "2n", 0.389, 0.5, 0.1279], ["O", "4o", 0.1146, 0.2799, 0.1109], ["O", "4o", 0.118, 0.212, 0.6145], ["O", "4o", 0.3716, 0.2337, 0.3702], ["O", "4o", 0.371, 0.2647, 0.8695]], "relaxed_in": "r²SCAN+U (U = 2.4 eV on Ni)", "starting_structure": "a calculated one from the Materials Project"}, "ground_state": {"method": "r²SCAN+U", "program": "dft", "energy_above_hull_meV_per_atom": 0, "band_gap_eV": 2.63, "magnetic_order": "antiferromagnetic"}, "notes_on_the_results": {"notes": ["Whether the gap is direct is left open, since the calculated cell, of 110 atoms, is nearly 4 copies of a smaller one, whose bands it folds together."]}, "run_times": {"this_property": ["HSE06 single point with band energies (110 atoms, 6 k-points, bands at 2 k-points, spin-polarised): 2.2 min on 32 vCPUs (AMD EPYC)."]}}